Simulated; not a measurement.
{"formula": "Rb3LaBr6", "space_group": "P2_1/c", "property": "orbital make-up of the electronic states", "method": {"name": "r²SCAN+rVV10, with Löwdin's projections of the states", "program": "our DFT code", "known_error": "In our tests on 61 crystals, our DFT code and VASP agreed within 0.05 eV on a centre and 1 point on a share nine times in ten, but another choice of orbitals often changes a share by 10 to 60% of itself, and typically moves a centre by 0.1 eV, or by 0.3 for an early metal's d and 0.7 for a metal's p."}, "notes": ["Our DFT code projects the states on free atoms' orbitals, made orthogonal by Löwdin's method, and our own script averages over energy, so counts and shares are approximate.", "A shell's centre is the mean energy of the middle 80% of its filled states, over all its element's atoms, and its marks are the means around their 10% and 90% points. Its count includes its share of the bonds, so a formally empty shell has one too.", "Energies are from the valence-band top, and states are counted down to −12 eV, or −17 for Rb 4p, La 5d and Br 4p. A shell may have gaps between its marks, so its centre is a mean and needn't be a level. Weight in a distant band can pull a mark far out, and the centre too.", "The shares of the highest filled and the lowest empty state are means over any states that are degenerate with them. Those within 0.3 eV can differ, since a flatter band nearby can outweigh that state.", "The rest of the states lies in shells that aren't named, such as most elements' outer s, or in no orbital, as between the atoms. Most metals' empty p shells aren't projected on, so their neighbours' counts and shares take in part of that weight.", "The d shell of La is wide enough to take in part of the neighbours' states, so its weight in the filled states can be too high.", "The f shell of La is empty in the free atom, so its count is mixed in from other states, and its weight in the filled states depends much on the projection.", "r²SCAN puts the empty f levels of La too low, so their share of the lowest empty states can be too high.", "These states are calculated without spin–orbit coupling, which would split Br 4p and Rb 4p.", "The remaining notes are on the crystal's structure and ground state.", "The gap of a halide in r²SCAN+rVV10 is typically 25 to 35% too narrow, by our tests."], "structure": {"cell": {"a": 7.918, "b": 8.779, "c": 13.469, "beta": 122.23}, "sites": [["Rb", "2a", 0, 0, 0], ["Rb", "4e", 0.2041, 0.0892, 0.7427], ["La", "2d", 0.5, 0, 0.5], ["Br", "4e", 0.1411, 0.1704, 0.4452], ["Br", "4e", 0.2636, 0.7163, 0.4212], ["Br", "4e", 0.4086, 0.0632, 0.2626]], "relaxed_in": "r²SCAN+rVV10", "starting_structure": "a calculated one from the Alexandria database"}, "values": {"filled_shells": {"Rb 4p": {"electrons_per_atom": 6.0, "centre_eV": -8.8, "lower_mark_eV": -8.9, "upper_mark_eV": -8.7}, "La 5d": {"electrons_per_atom": 1.6, "centre_eV": null, "lower_mark_eV": null, "upper_mark_eV": -0.9}, "La 4f": {"electrons_per_atom": 0.2, "centre_eV": -0.42, "lower_mark_eV": -0.7, "upper_mark_eV": -0.2}, "Br 4p": {"electrons_per_atom": 5.6, "centre_eV": -0.7, "lower_mark_eV": -1.4, "upper_mark_eV": -0.2}}, "shares_within_0.3_eV_of_the_valence_band_top_percent": {"Br 4p": 98, "La 4f": 1, "the rest": 1}, "shares_within_0.3_eV_of_the_conduction_band_bottom_percent": {"La 4f": 97, "Br 4p": 1, "the rest": 1}, "shares_of_the_highest_filled_state_percent": {"Br 4p": 99, "the rest": 1}, "shares_of_the_lowest_empty_state_percent": {"La 4f": 99, "the rest": 1}}, "ground_state": {"method": "r²SCAN+rVV10", "program": "our DFT code", "energy_above_hull_meV_per_atom": 47, "magnetic_order": "none"}, "notes_on_the_results": {"notes": ["Part of La 5d lies far down, among the s bands, which pull its lower mark down to −12.6 eV, and can pull its centre too, which comes out at −2.32 eV, so neither is given as a value.", "The highest energy at which Rb 4p holds most of the states is −8.66 eV, and the next band begins 7.00 eV above that.", "The remaining notes are on the crystal's structure and ground state.", "Another structure of this formula, one from the Materials Project in space group P2_1/c too but with its atoms arranged differently, lies 11 meV per atom below the crystal."]}, "run_times": {"this_property": ["Our DFT code, r²SCAN+rVV10 single point with density of states (20 atoms, 36 k-points, 245-point k-mesh for the density of states): 2.4 min on 16 vCPUs (Intel Xeon)."]}}